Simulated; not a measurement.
{"formula": "Cd(SeH)Br", "space_group": "C2/m", "property": "Bader charges", "method": {"name": "r²SCAN+rVV10, with Bader's analysis of the density", "program": "our DFT code", "known_error": "In our tests on over 100 crystals, our DFT code's and VASP's mean charges of an element differed by 0.01 e in the median, and by about 0.3 e at most, in perchlorates, where our DFT code's match a calculation with all the electrons."}, "notes": ["A Bader charge is not an oxidation state: in a salt it's usually smaller, and in an alloy it also counts how the atoms share the space.", "Our own script averages the atoms' charges, and gives any maximum of the density on a bond between two like atoms of a non-metal or metalloid to those atoms.", "The remaining notes are on the crystal's structure and ground state.", "The gap in r²SCAN+rVV10 is typically 20 to 30% too narrow, by our tests."], "caution": "The crystal's structure or ground state is in some doubt; see the notes after the results.", "structure": {"cell": {"a": 11.95, "b": 4.208, "c": 10.206, "beta": 125.62}, "sites": [["Cd", "4i", 0.1803, 0, 0.1818], ["H", "4i", 0.3052, 0, 0.5982], ["Se", "4i", 0.2006, 0, 0.6314], ["Br", "4i", 0.0747, 0, 0.8742]], "relaxed_in": "r²SCAN+rVV10", "starting_structure": "a calculated one, made by putting other elements into a structure from the Materials Project or the Crystallography Open Database and relaxing it with the learned potential PET-OMat"}, "values": {"mean_charges_e": {"Cd": 0.91, "H": -0.07, "Se": -0.27, "Br": -0.57}, "mean_basin_volumes_Å3": {"Cd": 21.4, "H": 7.7, "Se": 33.8, "Br": 38.8}}, "ground_state": {"method": "r²SCAN+rVV10", "program": "our DFT code", "energy_above_hull_meV_per_atom": 40, "magnetic_order": "none"}, "notes_on_the_results": {"notes": ["The basins leave out 3% of the cell, where the density is under 0.001 electrons per bohr³.", "The remaining notes are on the crystal's structure and ground state.", "The crystal's relaxation moved far from the starting structure."]}, "run_times": {"this_property": ["Our DFT code, r²SCAN+rVV10 single point with Bader charges (8 atoms, 200 k-points): 40 s on 4 vCPUs (Intel Xeon)."]}}